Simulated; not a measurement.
{"formula": "ScHf3Zr2", "space_group": "P-62m", "property": "orbital make-up of the electronic states", "method": {"name": "r²SCAN, with Löwdin's projections of the states", "program": "our DFT code", "known_error": "In our tests on 61 crystals, our DFT code and VASP agreed within 0.05 eV on a centre and 1 point on a share nine times in ten, but another choice of orbitals often changes a share by 10 to 60% of itself, and typically moves a centre by 0.1 eV, or by 0.3 for an early metal's d and 0.7 for a metal's p."}, "notes": ["Our DFT code projects the states on free atoms' orbitals, made orthogonal by Löwdin's method, and our own script averages over energy, so counts and shares are approximate.", "A shell's centre is the mean energy of the middle 80% of its filled states, over all its element's atoms, and its marks are the means around their 10% and 90% points. Its count includes its share of the bonds, so a formally empty shell has one too.", "Energies are from the Fermi level, and states are counted down to −17 eV. A shell may have gaps between its marks, so its centre is a mean and needn't be a level. Weight in a distant band can pull a mark far out, and the centre too.", "Densities of states are of both spins, and are converged to about 5%, except beside narrow peaks and in dips. Those at the Fermi level are averaged over about 0.1 eV, so beside a steep edge they take in its tail.", "The rest of the states lies in shells that aren't named, such as most elements' outer s, or in no orbital, as between the atoms. Most metals' empty p shells aren't projected on, so their neighbours' counts and shares take in part of that weight.", "The d shell of Sc is wide enough to take in part of the neighbours' states, so its weight in the filled states and at the Fermi level can be too high.", "These states are calculated without spin–orbit coupling, which would split Hf 5d."], "structure": {"cell": {"a": 5.59, "c": 5.083}, "sites": [["Sc", "1a", 0, 0, 0], ["Hf", "3g", 0.3366, 0, 0.5], ["Zr", "2c", "1/3", "2/3", 0]], "relaxed_in": "r²SCAN", "starting_structure": "a calculated one, made by putting other elements into a structure from the Materials Project or the Crystallography Open Database and relaxing it with the learned potential PET-OMat"}, "values": {"filled_shells": {"Sc 3d": {"electrons_per_atom": 1.8, "centre_eV": -1.31, "lower_mark_eV": -2.9, "upper_mark_eV": -0.3}, "Hf 5d": {"electrons_per_atom": 3.0, "centre_eV": -1.49, "lower_mark_eV": -2.9, "upper_mark_eV": -0.4}, "Zr 4d": {"electrons_per_atom": 3.1, "centre_eV": -1.45, "lower_mark_eV": -2.9, "upper_mark_eV": -0.4}}, "states_at_the_fermi_level_per_eV_per_atom": 0.61, "mean_states_per_eV_per_atom_in_ranges_from_the_fermi_level": {"−1.5 to 0 eV": 1.15, "−0.3 to 0 eV": 0.66, "0 to 0.3 eV": 0.67, "0 to 1.5 eV": 1.36}, "shares_at_the_fermi_level_percent": {"Hf 5d": 43, "Zr 4d": 32, "Sc 3d": 13, "the rest": 12}, "states_at_the_fermi_level_per_eV_per_atom_of_its_element": {"Sc 3d": 0.47, "Hf 5d": 0.53, "Zr 4d": 0.58}}, "ground_state": {"method": "r²SCAN", "program": "our DFT code", "energy_above_hull_meV_per_atom": 13, "magnetic_order": "none"}, "notes_on_the_results": {"notes": ["Within 1.5 eV of the Fermi level the density of states, per eV and atom and averaged over about 0.1 eV, is highest (1.76) at +1.30 eV. Within 1.5 eV of the Fermi level it is lowest (0.60) at −0.05 eV."]}, "run_times": {"this_property": ["Our DFT code, r²SCAN single point with density of states (6 atoms, 448 k-points, 2,548-point k-mesh for the density of states): 68 s on 4 vCPUs (AMD EPYC)."]}}